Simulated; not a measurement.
{"formula": "Sr3BrCl5", "space_group": "C2/m", "property": "Bader charges", "method": {"name": "r²SCAN+rVV10, with Bader's analysis of the density", "program": "our DFT code", "known_error": "In our tests on over 100 crystals, our DFT code's and VASP's mean charges of an element differed by 0.01 e in the median, and by about 0.3 e at most, in perchlorates, where our DFT code's match a calculation with all the electrons."}, "notes": ["A Bader charge is not an oxidation state: in a salt it's usually smaller, and in an alloy it also counts how the atoms share the space.", "Our own script averages the atoms' charges, and gives any maximum of the density on a bond between two like atoms of a non-metal or metalloid to those atoms.", "The remaining notes are on the crystal's structure and ground state.", "The gap of a halide in r²SCAN+rVV10 is typically 25 to 35% too narrow, by our tests."], "values": {"mean_charges_e": {"Sr": 1.64, "Br": -0.79, "Cl": -0.82}, "mean_basin_volumes_Å3": {"Sr": 19.2, "Br": 45.3, "Cl": 38.9}}, "structure": {"cell": {"a": 13.197, "b": 9.38, "c": 10.581, "beta": 111.96}, "sites": [["Sr", "2a", 0, 0, 0], ["Sr", "2c", 0, 0, 0.5], ["Sr", "4i", 0.3311, 0, 0.8304], ["Sr", "4i", 0.3467, 0, 0.3222], ["Br", "4i", 0.1133, 0, 0.3044], ["Cl", "4g", 0, 0.3075, 0], ["Cl", "4i", 0.2294, 0, 0.03], ["Cl", "4i", 0.4226, 0, 0.6197], ["Cl", "8j", 0.1601, 0.195, 0.6754]], "relaxed_in": "r²SCAN+rVV10", "starting_structure": "a calculated one from the Alexandria database"}, "ground_state": {"method": "r²SCAN+rVV10", "program": "our DFT code", "energy_above_hull_meV_per_atom": 93, "magnetic_order": "none"}, "notes_on_the_results": {"notes": ["The basins leave out 2% of the cell, where the density is under 0.001 electrons per bohr³."]}, "run_times": {"this_property": ["Our DFT code, r²SCAN+rVV10 single point with Bader charges (18 atoms, 75 k-points): 20 s on 16 vCPUs (Intel Xeon)."]}}